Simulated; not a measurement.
{"film": "amorphous In–Ga–Zn oxide (In:Ga:Zn = 1:1:2)", "defect": "an oxygen vacancy", "method": "Plane-wave PAW DFT in VASP 6.6.1, with the potentials In_d, Ga_d_GW, Zn, O and H, at 450 eV, in a periodic amorphous cell of about 72 metal atoms, made self-consistent at the one k-point (¼, ¼, ¼). Each run begins with a rough one in PBEsol, which in a charged cell gives a BRMIX warning, as it starts from neutral atoms. Every run is a single point at a structure that r²SCAN relaxed in our DFT code, in a cell that a learned potential had quenched. A defect's structure is a minimum from a search about one site. It needn't be the lowest there, nor its charge the stable one. The cell has one defect for about 100 O, and a uniform background cancels any charge. Its O are matched to the perfect film's by the least movement, which also names any vacant site, and a distance from the defect is from the nearest of that site and its H. The O K edge is the absorption of X-rays by one O's 1s electron, in the dipole approximation, as the mean of three polarisations. The cell is made self-consistent, without spin, with a whole 1s electron or half of one taken from that O and from the cell, in the meta-GGA r²SCAN or LAK. With that density held, the empty levels are found at four special k-points. A line's energy is its level, plus the cost in total energy of the whole hole in the same functional, plus one constant for each method, which puts crystalline ZnO's highest peak at 537.6 eV, the median of seven published spectra, which span 1.1 eV. Lines are Gaussians, 1 eV wide at half height, and there are no vibrations or excitations of a second electron. Everything is for 528 to 548 eV. The edge is where the cross-section first reaches 0.25 Mb, the mean energy is weighted by it, and a peak is a maximum that stands out by 3% of the highest. An initial-state shift is the depth of r²SCAN's 1s level with no hole, less the mean in the perfect cell. For that, the levels of the half of the atoms that lie furthest from the defect are aligned with the perfect cell's. The O is the hydroxyl's, or at a vacancy the one within 4 Å whose level the vacancy changes most, up or down. It's compared with the O at the same site of the perfect film. A film's spectrum would be the mean over all its O. The initial-state shifts aren't corrected for the charged defect's periodic images or background. In, Ga and Zn count as bonded to O within 2.65, 2.35 and 2.5 Å, and to H within 2.45, 2.2 and 2.25, and H to O within 1.3.", "film's_making": "The film is modelled by 8 cubic, periodic and stoichiometric cells of 162 atoms, with no surface and no hydrogen of their own. A learned potential cooled each from a melt, at 30 K/ps from 1,900 to 700 K, at no pressure. Most compositions were cooled more slowly, but those like this one then tend to crystallise. r²SCAN relaxed the cells to zero pressure, though a cube keeps a shear stress of about 1 GPa, and aged them: it put a vacancy (neutral, and +2) or a proton at each O, or a hydride beside each metal atom, relaxed, undid that and relaxed again, and kept any form that was over 0.04 eV lower with no O–O or metal–metal bond. A wider search can still find lower ones. A sputtered or ALD film isn't made so, and its structure may differ.", "known_errors": "At three sites in r²SCAN with a whole hole, a 3×3×3 mesh in place of the four k-points changed the cross-section by 1% on average, and moved the edge and peaks by at most 0.1 eV, though a faint peak can come or go. No larger cell was tried, and no second code has repeated a spectrum.", "lab_check": "Six measured peaks of crystalline β-Ga₂O₃, In₂O₃ and Mg(OH)₂ were compared with our nearest ones. On the scale that we had fixed beforehand, from the highest peaks of ZnO and MgO, r²SCAN's with a whole hole were 1.0 eV off on average, or 30% of the peaks' spacing, which misses our bar of 15%. That matched different peaks of MgO, so after seeing the spectra we set the scale here on ZnO alone. On it the miss is 0.5 eV (15%) with a whole hole in either functional, which is no fresh test. Half a hole does as well on the oxides, but gives no separate first peak in the hydroxide. The heights weren't checked, and we found no measured spectrum of a film like these or of a defect.", "series": "O K edges: oxygen vacancies in amorphous In–Ga–Zn oxide (In:Ga:Zn = 1:1:2)", "cell": {"name": "cell 8, site 133, from a later search", "atoms_with_no_defect": "In18 Ga18 Zn36 O90", "side_Å": 12.73, "film's_density_g/cm³": 5.67}, "charge": "+2", "metals_about_the_vacant_site_in_the_perfect_film": "GaZn3", "atoms_within_4_Å_of_the_defect_or_described_below,_by_their_numbers_in_this_cell,_xyz_in_Å": "the vacant site: 0.00 0.00 0.00; Zn 65: -1.02 0.42 -1.32; O 77: -1.38 -1.35 -0.49; O 102: -0.16 2.08 -0.87; Zn 47: 0.69 2.16 0.86; Ga 25: -1.26 -1.46 1.48; O 82: 2.56 -0.87 0.00; O 120: 0.11 -1.23 2.60; Zn 43: 2.20 -1.10 -1.80; O 81: -0.41 1.82 2.49; O 128: -2.77 -0.38 1.60; O 74: -0.50 0.30 -3.25; Ga 35: -0.69 -3.18 -0.69; O 106: 0.65 -2.70 -1.89; O 155: -2.98 0.39 -1.79; Zn 42: -2.29 1.46 2.26; O 80: 2.22 0.61 -2.76; Zn 41: 0.33 0.35 3.59; O 104: -1.11 -3.28 1.12; Zn 59: 3.50 0.47 1.01; O 107: 2.57 1.96 1.89; Zn 44: -0.18 -1.62 -3.45; In 16: -3.66 -1.06 -0.36", "about_this_form": ["The film doesn't go back once this defect is undone, so its changes include a lasting rearrangement."], "O": "atom 77", "is": "the most changed O within 4 Å", "neighbours_(and_how_many_O_each_metal_has)": "Ga at 1.97 Å (4 O), Ga at 1.98 Å (4 O), Zn at 1.99 Å (4 O), In at 2.31 Å (5 O)", "from_the_defect_Å": 1.99, "in_the_perfect_film": "Ga at 1.83 Å (4 O), Zn at 1.98 Å (4 O), In at 2.11 Å (5 O)", "moved_from_there_Å": 1.78, "initial-state_shift_in_r²SCAN_eV": 0.46, "of_which_the_change_from_the_perfect_film_eV": 0.98, "absorption_in_the_perfect_film": {"cross-section_in_Mb_at_every_0.5_eV_from_528_eV": {"r²SCAN, whole hole": "0.00 0.00 0.00 0.00 0.01 0.02 0.07 0.16 0.38 0.64 0.71 0.73 0.77 0.71 0.72 0.77 0.78 0.82 0.85 0.80 0.77 0.75 0.72 0.69 0.62 0.49 0.42 0.40 0.39 0.38 0.38 0.38 0.37 0.34 0.33 0.37 0.40 0.40 0.39 0.39 0.38", "r²SCAN, half a hole": "0.00 0.00 0.00 0.01 0.02 0.05 0.10 0.22 0.42 0.60 0.66 0.66 0.63 0.68 0.80 0.82 0.86 0.97 0.98 0.97 0.97 0.92 0.87 0.87 0.78 0.67 0.59 0.53 0.50 0.50 0.49 0.47 0.42 0.38 0.41 0.44 0.45 0.45 0.43 0.42 0.44", "LAK, whole hole": "0.00 0.00 0.00 0.00 0.01 0.03 0.07 0.17 0.38 0.61 0.67 0.72 0.77 0.72 0.73 0.77 0.76 0.79 0.82 0.78 0.75 0.72 0.68 0.65 0.59 0.47 0.41 0.39 0.38 0.38 0.38 0.37 0.35 0.33 0.33 0.37 0.39 0.40 0.39 0.38 0.37"}, "peaks_in_eV_(and_Mb)": {"r²SCAN, whole hole": "533.9 (0.77), 536.9 (0.85)", "r²SCAN, half a hole": "533.3 (0.66), 536.7 (0.99)", "LAK, whole hole": "533.9 (0.77), 536.9 (0.82), 546.3 (0.40)"}, "edge_eV": {"r²SCAN, whole hole": 531.75, "r²SCAN, half a hole": 531.6, "LAK, whole hole": 531.72}, "mean_energy_eV": {"r²SCAN, whole hole": 538.64, "r²SCAN, half a hole": 538.89, "LAK, whole hole": 538.63}}, "absorption_with_the_defect": {"cross-section_in_Mb_at_every_0.5_eV_from_528_eV": {"r²SCAN, whole hole": "0.00 0.00 0.00 0.00 0.00 0.00 0.01 0.06 0.22 0.60 0.96 1.03 1.00 1.00 0.88 0.78 0.72 0.59 0.53 0.56 0.61 0.61 0.58 0.57 0.54 0.48 0.49 0.56 0.59 0.54 0.47 0.42 0.43 0.47 0.52 0.54 0.47 0.37 0.35 0.38 0.37", "r²SCAN, half a hole": "0.00 0.00 0.00 0.00 0.00 0.01 0.04 0.12 0.30 0.59 0.81 0.87 0.95 1.10 1.13 1.05 0.88 0.71 0.65 0.69 0.72 0.71 0.69 0.67 0.61 0.59 0.63 0.69 0.69 0.62 0.55 0.50 0.52 0.57 0.65 0.62 0.49 0.44 0.47 0.44 0.41", "LAK, whole hole": "0.00 0.00 0.00 0.00 0.00 0.00 0.02 0.09 0.32 0.73 0.95 0.96 0.96 0.94 0.80 0.73 0.68 0.55 0.50 0.54 0.59 0.58 0.56 0.55 0.51 0.46 0.49 0.55 0.56 0.51 0.44 0.41 0.42 0.48 0.53 0.53 0.45 0.36 0.35 0.37 0.37"}, "peaks_in_eV_(and_Mb)": {"r²SCAN, whole hole": "533.4 (1.03), 538.2 (0.61), 541.9 (0.59), 545.4 (0.54)", "r²SCAN, half a hole": "534.8 (1.13), 538.1 (0.72), 541.7 (0.70), 545.1 (0.66)", "LAK, whole hole": "534.2 (0.97), 538.1 (0.59), 541.8 (0.57), 545.3 (0.54)"}, "edge_eV": {"r²SCAN, whole hole": 532.05, "r²SCAN, half a hole": 531.9, "LAK, whole hole": 531.89}, "mean_energy_eV": {"r²SCAN, whole hole": 538.84, "r²SCAN, half a hole": 539.03, "LAK, whole hole": 538.8}}, "change_from_the_perfect_film_eV": {"edge": {"r²SCAN, whole hole": 0.3, "r²SCAN, half a hole": 0.31, "LAK, whole hole": 0.17}, "mean energy": {"r²SCAN, whole hole": 0.2, "r²SCAN, half a hole": 0.15, "LAK, whole hole": 0.17}}, "run_times": ["r²SCAN ground state, with core levels and field gradients, in VASP, 2 runs (161 to 162 atoms): 614 to 724 s each on 16 vCPUs (AMD EPYC, Intel Xeon).", "r²SCAN single point with a core hole, and its absorption at that density, in VASP, 2 runs (161 to 162 atoms): 2,050 to 2,591 s each on 16 vCPUs (AMD EPYC).", "r²SCAN single point with half a core hole, and its absorption at that density, in VASP, 2 runs (161 to 162 atoms): 1,640 to 1,748 s each on 16 vCPUs (AMD EPYC, Intel Xeon).", "LAK single point with a core hole, and its absorption at that density, in VASP, 2 runs (161 to 162 atoms): 1,727 to 1,987 s each on 16 vCPUs (AMD EPYC, Intel Xeon).", "LAK ground state, with core levels and field gradients, in VASP, 2 runs (161 to 162 atoms): 767 to 1,160 s each on 16 vCPUs (Intel Xeon)."]}